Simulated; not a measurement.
{"formula": "Ca2Hf3O8", "space_group": "C2/m", "property": "Seebeck coefficient against doping and temperature", "of": {"carriers": "electrons"}, "method": {"name": "Boltzmann equation at a constant relaxation time, on HSE06's bands with spin–orbit coupling, as our own script fitted them to its levels and r²SCAN's", "program": "The DFT code and BoltzTraP2 26.3.1"}, "notes": ["BoltzTraP2 interpolated the bands from 354 k-points that symmetry leaves distinct, and misses further points near the edges by about 1 meV.", "Each mass is that of one parabolic band with as many electrons and the same conductivity or Seebeck coefficient.", "The values without an axis are for grains of all orientations side by side. In so low a symmetry the axes are the conductivity's principal ones, which are found anew at each doping and temperature.", "While one sign of carrier conducts, the coefficient depends on how the relaxation time changes with energy, and not on its length. The second set of values has scattering in proportion to the density of states, which in doped crystals missed measurements by more, nearly always falling short, and sometimes had the wrong sign.", "Doping only moves the Fermi level in the static crystal's bands, which is crude at 10²¹ per cm³. Phonon drag and polarons are left out, and whether the crystal can be so doped or so heated isn't calculated.", "The remaining notes are on the crystal's structure and ground state.", "The gap in r²SCAN is typically 20 to 30% too narrow, by our tests."], "caution": "Some of these results are doubtful; see the notes after them.", "values": {"net_doping_per_cm3": [1e+18, 1e+19, 1e+20, 1e+21], "seebeck_coefficient_microvolt_per_K": {"300 K": [-504, -308, -133, -52], "600 K": [-605, -408, -220, -95], "900 K": [-675, -477, -285, -133]}, "seebeck_coefficient_with_scattering_by_density_of_states_microvolt_per_K": {"300 K": [-449, -256, -92, 1], "600 K": [-538, -341, -154, -23], "900 K": [-593, -395, -203, -53]}, "seebeck_coefficient_by_axis_microvolt_per_K": {"best conducting": {"300 K": [-505, -309, -134, -38], "600 K": [-601, -404, -214, -74], "900 K": [-660, -462, -269, -160]}, "second": {"300 K": [-505, -310, -135, -70], "600 K": [-618, -421, -236, -121], "900 K": [-701, -504, -313, -109]}, "third": {"300 K": [-495, -299, -122, -43], "600 K": [-587, -390, -201, -79], "900 K": [-650, -453, -261, -107]}}, "conductivity_over_relaxation_time_1e18_per_ohm_m_s": {"300 K": [0.029, 0.29, 2.8, 23], "600 K": [0.027, 0.27, 2.6, 22], "900 K": [0.025, 0.25, 2.4, 21]}, "conductivity_over_relaxation_time_by_axis_1e18_per_ohm_m_s": {"best conducting": {"300 K": [0.045, 0.45, 4.4, 34], "600 K": [0.042, 0.42, 4.1, 31], "900 K": [0.037, 0.37, 3.6, 29]}, "second": {"300 K": [0.029, 0.29, 2.8, 28], "600 K": [0.028, 0.28, 2.8, 29], "900 K": [0.028, 0.28, 2.8, 27]}, "third": {"300 K": [0.012, 0.12, 1.1, 6.8], "600 K": [0.011, 0.1, 0.99, 6.5], "900 K": [0.0087, 0.087, 0.83, 6.0]}}, "fermi_level_above_the_conduction_band_bottom_eV": {"300 K": [-0.09, -0.02, 0.06, 0.27], "600 K": [-0.23, -0.11, 0.03, 0.25], "900 K": [-0.4, -0.22, -0.03, 0.22]}, "conductivity_mass_in_electron_masses": {"300 K": [0.98, 0.98, 1.0, 1.2], "600 K": [1.0, 1.0, 1.1, 1.3], "900 K": [1.1, 1.1, 1.2, 1.4]}, "seebeck_mass_in_electron_masses": {"300 K": [1.1, 1.1, 1.1, 1.8], "600 K": [1.2, 1.2, 1.2, 1.7], "900 K": [1.4, 1.4, 1.4, 1.7]}, "highest_power_factor_over_relaxation_time_1e10_W_per_m_K2_s": {"300 K": 6.2, "600 K": 20, "900 K": 37}, "doping_at_that_power_factor_per_cm3": {"300 K": 1e+21, "600 K": 1e+21, "900 K": 1e+21}, "seebeck_coefficient_at_that_power_factor_microvolt_per_K": {"300 K": -52, "600 K": -95, "900 K": -133}, "with_a_coefficient_of_at_least_100_microvolt_per_K": {"highest_power_factor_over_relaxation_time_1e10_W_per_m_K2_s": {"300 K": 5.0, "600 K": 20}, "doping_at_that_power_factor_per_cm3": {"300 K": 1e+20, "600 K": 9e+20}, "seebeck_coefficient_at_that_power_factor_microvolt_per_K": {"300 K": -128, "600 K": -101}}, "gap_of_these_bands_eV": 5.82}, "structure": {"cell": {"a": 11.298, "b": 6.449, "c": 5.379, "beta": 110.98}, "sites": [["Ca", "4i", 0.2796, 0, 0.8479], ["Hf", "2a", 0, 0, 0], ["Hf", "4h", 0, 0.2639, 0.5], ["O", "4i", 0.1012, 0, 0.4127], ["O", "4i", 0.396, 0, 0.5654], ["O", "8j", 0.1099, 0.2192, 0.8969]], "relaxed_in": "r²SCAN", "starting_structure": "a calculated one, made by putting other elements into a structure from the Materials Project or the Crystallography Open Database and relaxing it with the learned potential PET-OMat"}, "ground_state": {"method": "r²SCAN", "program": "dft", "energy_above_hull_meV_per_atom": 62, "magnetic_order": "none"}, "notes_on_the_results": {"notes": ["The bands are r²SCAN's, corrected by a fit to HSE06's own levels at 39 k-points. Near the edges the fit misses a point that is left out of it by about 3 meV, on average.", "The bands have a gap of 5.82 eV, against a gap of 4.73 eV in r²SCAN with spin–orbit coupling.", "Within 0.3 eV of their bottom, the conduction bands have minima at the zone-boundary point k = (0, 0, 0.5) (one valley) and at Γ (one valley, 0.24 eV higher). Here k is in the reciprocal axes of the conventional cell. Valleys with a barrier of under 15 meV between them count as one.", "The highest power factor is sought among the dopings of 10¹⁷ to 10²¹ per cm³ that give the coefficient the carriers' own sign, and leave the Fermi level within 0.5 eV of the gap. At 300, 600 and 900 K it is still rising at one of those limits. At 300 and 600 K its coefficient is under 100 μV/K in size, so the carriers' own conduction of heat would leave a poor thermoelectric.", "The remaining notes are on the crystal's structure and ground state.", "Learned potentials relaxed some other structures of this formula and put them higher, and DFT didn't calculate them, so one may still be lower."], "on_the_method": {"known_error": "In our only tests with gaps over 1 eV in r²SCAN, on three oxides and TiCoSb, whose gaps reach 2.2 eV, it fell short of all 14 measured coefficients, typically by a third."}}, "run_times": {"this_property": ["r²SCAN+SOC single point with band energies, 7 runs (13 atoms, 60 k-points): from 13 s (bands at 9 k-points) to 40 s (bands at 100 k-points) on 16 vCPUs (AMD EPYC), summing to 3.1 min.", "Gaussian-process model of a hybrid's correction to the bands, 3 runs: 2 to 4 s each on 4 vCPUs (AMD EPYC), summing to 9 s.", "HSE06+SOC single point with band energies, 2 runs (13 atoms, 24 k-points, light settings): 2.7 min (bands at 12 k-points) and 2.7 min (bands at 18 k-points) on 16 vCPUs (AMD EPYC).", "BoltzTraP2, band interpolation and Boltzmann transport (13 atoms, 13 bands, 354 irreducible k-points): 9 s on 4 vCPUs (AMD EPYC).", "BoltzTraP2, band interpolation and search for valleys (13 atoms, 13 bands, 354 irreducible k-points): 4 s on 4 vCPUs (AMD EPYC).", "Together these used 2.3 vCPU-hours."]}}